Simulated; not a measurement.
{"formula": "Na3Mn2PaTe6", "space_group": "C2/m", "property": "Bader charges", "method": {"name": "r²SCAN+rVV10, with Bader's analysis of the density", "program": "our DFT code", "known_error": "In our tests on over 100 crystals, our DFT code's and VASP's mean charges of an element differed by 0.01 e in the median, and by about 0.3 e at most, in perchlorates, where our DFT code's match a calculation with all the electrons."}, "notes": ["A Bader charge is not an oxidation state: in a salt it's usually smaller, and in an alloy it also counts how the atoms share the space.", "Our own script averages the atoms' charges, and gives any maximum of the density on a bond between two like atoms of a non-metal or metalloid to those atoms.", "The values leave out spin–orbit coupling.", "The remaining notes are on the crystal's structure and ground state.", "Few compounds of Pa have been made, so a missing competing phase is likelier than usual.", "Without a U, the gap in r²SCAN+rVV10 of a compound with moments on an open d shell can be several times too narrow.", "With spin–orbit coupling a gap in r²SCAN+rVV10 is usually too narrow, so it needn't be nearer the real one than the gap without.", "r²SCAN+rVV10 can choose the wrong magnetic order, or give one to a crystal that really has none."], "values": {"mean_charges_e": {"Na": 0.85, "Mn": 1.04, "Pa": 1.94, "Te": -1.09}, "mean_basin_volumes_Å3": {"Na": 10.0, "Mn": 14.3, "Pa": 21.9, "Te": 44.3}}, "structure": {"cell": {"a": 7.346, "b": 12.708, "c": 7.816, "beta": 108.27}, "sites": [["Na", "2a", 0, 0, 0], ["Na", "4g", 0, 0.337, 0], ["Mn", "4h", 0, 0.1674, 0.5], ["Pa", "2d", 0, 0.5, 0.5], ["Te", "4i", 0.2329, 0, 0.7231], ["Te", "8j", 0.2452, 0.3295, 0.7253]], "relaxed_in": "r²SCAN+rVV10", "starting_structure": "a calculated one from the Alexandria database"}, "ground_state": {"method": "r²SCAN+rVV10", "program": "our DFT code", "energy_above_hull_meV_per_atom": 8, "magnetic_order": "antiferromagnetic"}, "run_times": {"this_property": ["Our DFT code, r²SCAN+rVV10 single point with Bader charges (12 atoms, 5×5×5 k-mesh, spin-polarised): 88 s on 16 vCPUs (Intel Xeon)."]}}